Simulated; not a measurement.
{"material": "amorphous Pr₀.₇Ga₀.₃O₁.₅ on GaN", "family": "amorphous insulators on GaN and silicon carbide", "design": {"channel": "GaN", "host": "Pr", "guest": "Ga", "share": 0.3, "nitrogen": 0}, "what": "one periodic stack of amorphous Pr₀.₇Ga₀.₃O₁.₅ and GaN(0001), with two interfaces", "formula": "Ga132Pr28H18N120O69", "method": "Quenched from the melt with the learned potential PET-MAD, and partly relaxed in r²SCAN (our DFT code) with the channel's inner planes held. The barriers use this stack's line-up, HSE06 edges for the channel, and dielectric-dependent PBE0 edges for the vibrating glass. The channel is two mirrored halves, whose backs are capped with hydrogen and face each other across a gap.", "check_against_measurements": {"summary": "Barriers for holes were compared with 18 photoemission values from three groups, mostly of simple oxides on GaN. A change of insulator within one group's values was 0.63 eV off, against 1.03 eV for predicting no change, but among the metal oxides alone it was hardly better than predicting no change. Barriers for electrons failed the same check (1.6 eV off, no better than no change), and oxynitrides, the interface's own dipole and the other properties are unchecked.", "properties": {"barrier for holes": {"bar": "missed, with an error in a change of 0.63 eV, where 0.5 was allowed and predicting no change gives 1.03", "least_change_taken_as_resolved": "0.65 eV"}}, "failed": {"barrier for electrons": "an error in a change of 1.63 eV, against a bar of 0.50 and 1.60 for predicting no change"}}, "known_limit": "Against 12 measured cases on GaN and SiC, ten of this method's conduction edges were within about 0.8 eV, as often high as low. MgO's was about 3 eV too low, and that of an oxide of Al and Ti 1.5 eV too high. So a change in the barrier for electrons between insulators was no better than predicting none. Where our DFT code holds a lanthanide's 4f shell in the core, it uses pslibrary's PAW files with an added f projector. That projector was set by agreement with VASP, so a repeat in VASP isn't wholly independent.", "caveats": ["The learned potential treated Pr as La. DFT has Pr with its 4f shell in the core, so the edges leave out any 4f levels.", "By our own rule, a cell is partly crystallised if its cations' strongest Bragg peak is over half a perfect crystal's. Glassy ones have 0.15 to 0.4 of it, and some lie between.", "The hybrid's gaps of these glasses can miss those of real films by about 2 eV either way. Silica's is 9.9 eV against a measured 8.9 (Afanas'ev and Stesmans, 2000), and MgO's barriers on GaN are 2.3 eV for holes and 0.1 for electrons, against a measured 1.2 and 2.8 (Supardan and colleagues, 2019)."], "quench_ps": 13.8, "partly_crystallised": false, "strongest_bragg_peak_of_the_cations": 0.246, "barriers_ev": {"electrons": 1.499, "holes": 0.499}, "r2scan_gap_at_one_k_point_ev": 2.233, "largest_force_left_ev_angstrom": 0.491, "structure_from_learned_potential": {"lattice_angstrom": [[9.567, 5.524, 0.0], [-9.567, 5.524, 0.0], [0.0, 0.0, 46.24]], "sites_fractional": [["Ga", 0.0001, 0.5003, 0.5975], ["Ga", 0.1642, 0.8253, 0.6096], ["Ga", 0.0031, 0.0037, 0.6047], ["Ga", 0.169, 0.3381, 0.6063], ["Ga", 0.3397, 0.6707, 0.6082], ["Ga", 0.3299, 0.1663, 0.6074], ["Ga", 0.4997, 0.5, 0.6064], ["Ga", 0.6662, 0.8343, 0.6043], ["Ga", 0.4994, 0.9996, 0.6107], ["Ga", 0.6647, 0.3333, 0.6048], ["Ga", 0.8353, 0.6704, 0.6052], ["Ga", 0.8324, 0.1643, 0.606], ["N", 0.17, 0.6654, 0.5925], ["N", 0.3307, 0.9964, 0.595], ["N", 0.1665, 0.1709, 0.5922], ["N", 0.3351, 0.5027, 0.5931], ["N", 0.5005, 0.8376, 0.593], ["N", 0.4975, 0.3319, 0.5925], ["N", 0.6666, 0.6656, 0.592], ["N", 0.8349, 0.001, 0.5916], ["N", 0.6656, 0.1656, 0.5937], ["N", 0.8338, 0.5029, 0.5918], ["N", 0.0034, 0.8349, 0.5933], ["N", 0.9991, 0.3324, 0.592], ["Ga", 0.17, 0.6695, 0.5498], ["Ga", 0.3336, 0.9996, 0.552], ["Ga", 0.1673, 0.1673, 0.5503], ["Ga", 0.3339, 0.5008, 0.5508], ["Ga", 0.4998, 0.8346, 0.5509], ["Ga", 0.4986, 0.3329, 0.5505], ["Ga", 0.666, 0.6662, 0.5501], ["Ga", 0.8335, 0.9999, 0.5499], ["Ga", 0.6655, 0.1651, 0.551], ["Ga", 0.8314, 0.5004, 0.549], ["Ga", 0.0014, 0.8338, 0.5507], ["Ga", 0.0, 0.3309, 0.5493], ["N", 0.0, 0.5, 0.5368], ["N", 0.1667, 0.8333, 0.5368], ["N", 0.0, 0.0, 0.5368], ["N", 0.1667, 0.3333, 0.5368], ["N", 0.3333, 0.6667, 0.5368], ["N", 0.3333, 0.1667, 0.5368], ["N", 0.5, 0.5, 0.5368], ["N", 0.6667, 0.8333, 0.5368], ["N", 0.5, 0.0, 0.5368], ["N", 0.6667, 0.3333, 0.5368], ["N", 0.8333, 0.6667, 0.5368], ["N", 0.8333, 0.1667, 0.5368], ["Ga", 0.0, 0.5, 0.4944], ["Ga", 0.1667, 0.8333, 0.4944], ["Ga", 0.0, 0.0, 0.4944], ["Ga", 0.1667, 0.3333, 0.4944], ["Ga", 0.3333, 0.6667, 0.4944], ["Ga", 0.3333, 0.1667, 0.4944], ["Ga", 0.5, 0.5, 0.4944], ["Ga", 0.6667, 0.8333, 0.4944], ["Ga", 0.5, 0.0, 0.4944], ["Ga", 0.6667, 0.3333, 0.4944], ["Ga", 0.8333, 0.6667, 0.4944], ["Ga", 0.8333, 0.1667, 0.4944], ["N", 0.1667, 0.6667, 0.4806], ["N", 0.3333, 1.0, 0.4806], ["N", 0.1667, 0.1667, 0.4806], ["N", 0.3333, 0.5, 0.4806], ["N", 0.5, 0.8333, 0.4806], ["N", 0.5, 0.3333, 0.4806], ["N", 0.6667, 0.6667, 0.4806], ["N", 0.8333, 1.0, 0.4806], ["N", 0.6667, 0.1667, 0.4806], ["N", 0.8333, 0.5, 0.4806], ["N", 0.0, 0.8333, 0.4806], ["N", 1.0, 0.3333, 0.4806], ["Ga", 0.1667, 0.6667, 0.4383], ["Ga", 0.3333, 1.0, 0.4383], ["Ga", 0.1667, 0.1667, 0.4383], ["Ga", 0.3333, 0.5, 0.4383], ["Ga", 0.5, 0.8333, 0.4383], ["Ga", 0.5, 0.3333, 0.4383], ["Ga", 0.6667, 0.6667, 0.4383], ["Ga", 0.8333, 1.0, 0.4383], ["Ga", 0.6667, 0.1667, 0.4383], ["Ga", 0.8333, 0.5, 0.4383], ["Ga", 0.0, 0.8333, 0.4383], ["Ga", 1.0, 0.3333, 0.4383], ["N", 0.0, 0.5, 0.4244], ["N", 0.1667, 0.8333, 0.4244], ["N", 0.0, 0.0, 0.4244], ["N", 0.1667, 0.3333, 0.4244], ["N", 0.3333, 0.6667, 0.4244], ["N", 0.3333, 0.1667, 0.4244], ["N", 0.5, 0.5, 0.4244], ["N", 0.6667, 0.8333, 0.4244], ["N", 0.5, 0.0, 0.4244], ["N", 0.6667, 0.3333, 0.4244], ["N", 0.8333, 0.6667, 0.4244], ["N", 0.8333, 0.1667, 0.4244], ["Ga", 0.0, 0.5, 0.3821], ["Ga", 0.1667, 0.8333, 0.3821], ["Ga", 0.0, 0.0, 0.3821], ["Ga", 0.1667, 0.3333, 0.3821], ["Ga", 0.3333, 0.6667, 0.3821], ["Ga", 0.3333, 0.1667, 0.3821], ["Ga", 0.5, 0.5, 0.3821], ["Ga", 0.6667, 0.8333, 0.3821], ["Ga", 0.5, 0.0, 0.3821], ["Ga", 0.6667, 0.3333, 0.3821], ["Ga", 0.8333, 0.6667, 0.3821], ["Ga", 0.8333, 0.1667, 0.3821], ["N", 0.1667, 0.6667, 0.3683], ["N", 0.3333, 1.0, 0.3683], ["N", 0.1667, 0.1667, 0.3683], ["N", 0.3333, 0.5, 0.3683], ["N", 0.5, 0.8333, 0.3683], ["N", 0.5, 0.3333, 0.3683], ["N", 0.6667, 0.6667, 0.3683], ["N", 0.8333, 1.0, 0.3683], ["N", 0.6667, 0.1667, 0.3683], ["N", 0.8333, 0.5, 0.3683], ["N", 0.0, 0.8333, 0.3683], ["N", 1.0, 0.3333, 0.3683], ["H", 0.3333, 1.0, 0.3462], ["H", 0.1667, 0.1667, 0.3462], ["H", 0.3333, 0.5, 0.3462], ["H", 0.5, 0.8333, 0.3462], ["H", 0.6667, 0.6667, 0.3462], ["H", 0.6667, 0.1667, 0.3462], ["H", 0.8333, 0.5, 0.3462], ["H", 0.0, 0.8333, 0.3462], ["H", 1.0, 0.3333, 0.3462], ["Ga", 0.004, 0.4939, 0.0046], ["Ga", 0.1618, 0.8241, 0.0007], ["Ga", 0.001, 0.0041, 0.015], ["Ga", 0.1701, 0.3339, 0.0005], ["Ga", 0.3352, 0.6727, 0.9977], ["Ga", 0.3251, 0.1518, 0.9998], ["Ga", 0.4944, 0.4924, 0.9974], ["Ga", 0.6662, 0.825, 0.9987], ["Ga", 0.5084, 0.0026, 0.9989], ["Ga", 0.671, 0.335, 0.9988], ["Ga", 0.8279, 0.6613, 0.0004], ["Ga", 0.8345, 0.1606, 0.0009], ["N", 0.1688, 0.6648, 0.0153], ["N", 0.3345, 0.9907, 0.0134], ["N", 0.1712, 0.1699, 0.0162], ["N", 0.3342, 0.5033, 0.0126], ["N", 0.5054, 0.8351, 0.0129], ["N", 0.4958, 0.3245, 0.0118], ["N", 0.6606, 0.657, 0.0137], ["N", 0.8278, 0.9931, 0.0157], ["N", 0.6715, 0.169, 0.0135], ["N", 0.8358, 0.5001, 0.0142], ["N", 0.9971, 0.8318, 0.015], ["N", 0.0005, 0.3235, 0.0158], ["Ga", 0.1685, 0.6668, 0.0568], ["Ga", 0.3343, 0.9988, 0.0558], ["Ga", 0.1722, 0.1721, 0.0584], ["Ga", 0.3346, 0.502, 0.0552], ["Ga", 0.5001, 0.8334, 0.0553], ["Ga", 0.5002, 0.3331, 0.055], ["Ga", 0.6651, 0.6652, 0.0557], ["Ga", 0.8275, 0.999, 0.0581], ["Ga", 0.6667, 0.1673, 0.0559], ["Ga", 0.8328, 0.4993, 0.0564], ["Ga", 0.9997, 0.8284, 0.0579], ["Ga", 0.0002, 0.3314, 0.0571], ["N", 0.0, 0.5, 0.07], ["N", 0.1667, 0.8333, 0.07], ["N", 0.0, 0.0, 0.07], ["N", 0.1667, 0.3333, 0.07], ["N", 0.3333, 0.6667, 0.07], ["N", 0.3333, 0.1667, 0.07], ["N", 0.5, 0.5, 0.07], ["N", 0.6667, 0.8333, 0.07], ["N", 0.5, 0.0, 0.07], ["N", 0.6667, 0.3333, 0.07], ["N", 0.8333, 0.6667, 0.07], ["N", 0.8333, 0.1667, 0.07], ["Ga", 0.0, 0.5, 0.1123], ["Ga", 0.1667, 0.8333, 0.1123], ["Ga", 0.0, 0.0, 0.1123], ["Ga", 0.1667, 0.3333, 0.1123], ["Ga", 0.3333, 0.6667, 0.1123], ["Ga", 0.3333, 0.1667, 0.1123], ["Ga", 0.5, 0.5, 0.1123], ["Ga", 0.6667, 0.8333, 0.1123], ["Ga", 0.5, 0.0, 0.1123], ["Ga", 0.6667, 0.3333, 0.1123], ["Ga", 0.8333, 0.6667, 0.1123], ["Ga", 0.8333, 0.1667, 0.1123], ["N", 0.1667, 0.6667, 0.1262], ["N", 0.3333, 1.0, 0.1262], ["N", 0.1667, 0.1667, 0.1262], ["N", 0.3333, 0.5, 0.1262], ["N", 0.5, 0.8333, 0.1262], ["N", 0.5, 0.3333, 0.1262], ["N", 0.6667, 0.6667, 0.1262], ["N", 0.8333, 1.0, 0.1262], ["N", 0.6667, 0.1667, 0.1262], ["N", 0.8333, 0.5, 0.1262], ["N", 0.0, 0.8333, 0.1262], ["N", 1.0, 0.3333, 0.1262], ["Ga", 0.1667, 0.6667, 0.1685], ["Ga", 0.3333, 1.0, 0.1685], ["Ga", 0.1667, 0.1667, 0.1685], ["Ga", 0.3333, 0.5, 0.1685], ["Ga", 0.5, 0.8333, 0.1685], ["Ga", 0.5, 0.3333, 0.1685], ["Ga", 0.6667, 0.6667, 0.1685], ["Ga", 0.8333, 1.0, 0.1685], ["Ga", 0.6667, 0.1667, 0.1685], ["Ga", 0.8333, 0.5, 0.1685], ["Ga", 0.0, 0.8333, 0.1685], ["Ga", 1.0, 0.3333, 0.1685], ["N", 0.0, 0.5, 0.1823], ["N", 0.1667, 0.8333, 0.1823], ["N", 0.0, 0.0, 0.1823], ["N", 0.1667, 0.3333, 0.1823], ["N", 0.3333, 0.6667, 0.1823], ["N", 0.3333, 0.1667, 0.1823], ["N", 0.5, 0.5, 0.1823], ["N", 0.6667, 0.8333, 0.1823], ["N", 0.5, 0.0, 0.1823], ["N", 0.6667, 0.3333, 0.1823], ["N", 0.8333, 0.6667, 0.1823], ["N", 0.8333, 0.1667, 0.1823], ["Ga", 0.0, 0.5, 0.2247], ["Ga", 0.1667, 0.8333, 0.2247], ["Ga", 0.0, 0.0, 0.2247], ["Ga", 0.1667, 0.3333, 0.2247], ["Ga", 0.3333, 0.6667, 0.2247], ["Ga", 0.3333, 0.1667, 0.2247], ["Ga", 0.5, 0.5, 0.2247], ["Ga", 0.6667, 0.8333, 0.2247], ["Ga", 0.5, 0.0, 0.2247], ["Ga", 0.6667, 0.3333, 0.2247], ["Ga", 0.8333, 0.6667, 0.2247], ["Ga", 0.8333, 0.1667, 0.2247], ["N", 0.1667, 0.6667, 0.2385], ["N", 0.3333, 1.0, 0.2385], ["N", 0.1667, 0.1667, 0.2385], ["N", 0.3333, 0.5, 0.2385], ["N", 0.5, 0.8333, 0.2385], ["N", 0.5, 0.3333, 0.2385], ["N", 0.6667, 0.6667, 0.2385], ["N", 0.8333, 1.0, 0.2385], ["N", 0.6667, 0.1667, 0.2385], ["N", 0.8333, 0.5, 0.2385], ["N", 0.0, 0.8333, 0.2385], ["N", 1.0, 0.3333, 0.2385], ["H", 0.3333, 1.0, 0.2606], ["H", 0.1667, 0.1667, 0.2606], ["H", 0.3333, 0.5, 0.2606], ["H", 0.5, 0.8333, 0.2606], ["H", 0.6667, 0.6667, 0.2606], ["H", 0.6667, 0.1667, 0.2606], ["H", 0.8333, 0.5, 0.2606], ["H", 0.0, 0.8333, 0.2606], ["H", 1.0, 0.3333, 0.2606], ["Pr", 0.3287, 0.3365, 0.68], ["Pr", 0.7017, 0.5049, 0.852], ["O", 0.7032, 0.3618, 0.9592], ["O", 0.5376, 0.0387, 0.9587], ["O", 0.9313, 0.4038, 0.6916], ["O", 0.6798, 0.8369, 0.6438], ["Pr", 0.8849, 0.6908, 0.7191], ["O", 0.7273, 0.1931, 0.9083], ["O", 0.8644, 0.9047, 0.9124], ["O", 0.6971, 0.0261, 0.7036], ["Ga", 0.0163, 0.0023, 0.8875], ["O", 0.154, 0.3423, 0.6463], ["O", 0.5095, 0.4984, 0.6466], ["Pr", 0.9, 0.0235, 0.7315], ["O", 0.2595, 0.834, 0.8361], ["Pr", 0.0692, 0.9371, 0.7964], ["O", 0.9462, 0.6213, 0.8266], ["O", 0.7936, 0.0245, 0.8678], ["O", 0.3257, 0.4015, 0.8013], ["Pr", 0.9243, 0.2679, 0.8739], ["Pr", 0.2909, 0.9821, 0.6753], ["O", 0.4884, 0.3119, 0.8455], ["Pr", 0.4477, 0.2735, 0.7925], ["Pr", 0.4552, 0.7565, 0.8574], ["Ga", 0.8422, 0.5204, 0.7937], ["O", 0.5057, 0.0089, 0.6507], ["O", 0.4322, 0.2052, 0.6993], ["Ga", 0.2186, 0.7942, 0.7362], ["O", 0.6715, 0.497, 0.6985], ["O", 0.8287, 0.5979, 0.8946], ["O", 0.2368, 0.8573, 0.7739], ["O", 0.0843, 0.1179, 0.7686], ["O", 0.8259, 0.6762, 0.6464], ["Pr", 0.7711, 0.1392, 0.8098], ["O", 0.3742, 0.7128, 0.7988], ["O", 0.0276, 0.47, 0.9665], ["O", 0.8017, 0.1251, 0.7607], ["O", 0.2511, 0.087, 0.9636], ["Ga", 0.3817, 0.891, 0.8039], ["O", 0.4705, 0.4046, 0.7471], ["O", 0.6499, 0.7058, 0.8443], ["O", 0.3039, 0.1661, 0.6462], ["O", 0.7012, 0.8298, 0.9603], ["Pr", 0.2848, 0.5709, 0.9204], ["Ga", 0.0053, 0.1752, 0.6613], ["O", 0.6712, 0.506, 0.8003], ["Pr", 0.2815, 0.3331, 0.8519], ["O", 0.9042, 0.5736, 0.7572], ["Ga", 0.5613, 0.3438, 0.723], ["Pr", 0.156, 0.5706, 0.6775], ["O", 0.2325, 0.5366, 0.8571], ["O", 0.7444, 0.2849, 0.8498], ["O", 0.2369, 0.1266, 0.8178], ["Pr", 0.3162, 0.2633, 0.928], ["Pr", 0.6748, 0.9596, 0.9221], ["O", 0.8325, 0.6756, 0.9602], ["Pr", 0.5652, 0.0145, 0.7441], ["Ga", 0.6709, 0.5079, 0.6594], ["O", 0.8674, 0.8167, 0.7587], ["Pr", 0.643, 0.6261, 0.925], ["O", 0.3468, 0.5491, 0.6995], ["Ga", 0.8363, 0.8448, 0.6587], ["Ga", 0.6177, 0.2086, 0.9362], ["O", 0.1274, 0.4101, 0.7696], ["Pr", 0.3112, 0.9124, 0.9328], ["Pr", 0.0813, 0.7607, 0.8677], ["O", 0.1476, 0.7804, 0.6481], ["O", 0.8591, 0.1426, 0.9614], ["Pr", 0.6642, 0.7265, 0.7857], ["O", 0.3511, 0.6786, 0.6473], ["O", 0.1601, 0.6081, 0.7297], ["O", 0.9731, 0.9002, 0.8534], ["O", 0.38, 0.8704, 0.7112], ["O", 0.4761, 0.4763, 0.9578], ["O", 0.4576, 0.9227, 0.8936], ["Pr", 0.5236, 0.1204, 0.8656], ["O", 0.0327, 0.3949, 0.9139], ["O", 0.1602, 0.6909, 0.9077], ["Pr", 0.7058, 0.2137, 0.6776], ["O", 0.4105, 0.446, 0.896], ["O", 0.8203, 0.9368, 0.8077], ["O", 0.1668, 0.3175, 0.96], ["O", 0.8792, 0.3766, 0.7949], ["Pr", 0.351, 0.5579, 0.7489], ["Pr", 0.138, 0.5455, 0.8126], ["O", 0.5256, 0.7277, 0.9061], ["O", 0.1084, 0.791, 0.9623], ["O", 0.9919, 0.0059, 0.6457], ["O", 0.5645, 0.7797, 0.7479], ["O", 0.1184, 0.8534, 0.7141], ["O", 0.1128, 0.1923, 0.8895], ["O", 0.0687, 0.1876, 0.6979], ["O", 0.4644, 0.1784, 0.9146], ["O", 0.669, 0.2652, 0.7323], ["O", 0.3422, 0.7157, 0.9592], ["Ga", 0.7989, 0.8876, 0.8462], ["O", 0.5024, 0.0785, 0.7893], ["Pr", 0.9444, 0.5679, 0.9346], ["Pr", 0.9281, 0.379, 0.7426], ["Pr", 0.5319, 0.7993, 0.6828], ["O", 0.133, 0.9484, 0.907], ["O", 0.8062, 0.8327, 0.697], ["O", 0.5507, 0.9615, 0.8322], ["Pr", 0.9874, 0.918, 0.9519], ["Ga", 0.1371, 0.2711, 0.7911], ["Ga", 0.0009, 0.3075, 0.9487], ["O", 0.6862, 0.3646, 0.6439], ["O", 0.8516, 0.1716, 0.6457], ["O", 0.0422, 0.273, 0.8253]]}, "structure_after_r2scan": {"lattice_angstrom": [[9.567, 5.524, 0.0], [-9.567, 5.524, 0.0], [0.0, 0.0, 46.24]], "sites_fractional": [["Ga", 0.0007, 0.5015, 0.5989], ["Ga", 0.1667, 0.8307, 0.6094], ["Ga", 0.0027, 0.0043, 0.605], ["Ga", 0.1691, 0.3378, 0.606], ["Ga", 0.3388, 0.6725, 0.61], ["Ga", 0.3302, 0.1685, 0.6081], ["Ga", 0.4988, 0.5011, 0.6066], ["Ga", 0.6649, 0.8352, 0.6051], ["Ga", 0.5003, 0.0032, 0.6113], ["Ga", 0.6643, 0.334, 0.6053], ["Ga", 0.8354, 0.6716, 0.6055], ["Ga", 0.8326, 0.166, 0.6062], ["N", 0.1699, 0.6672, 0.593], ["N", 0.3329, 0.0003, 0.5946], ["N", 0.1662, 0.1704, 0.592], ["N", 0.3349, 0.5051, 0.5934], ["N", 0.4997, 0.839, 0.5936], ["N", 0.4979, 0.3337, 0.5925], ["N", 0.6666, 0.667, 0.5922], ["N", 0.834, 0.0018, 0.5918], ["N", 0.6663, 0.1675, 0.5936], ["N", 0.8342, 0.504, 0.5921], ["N", 0.003, 0.836, 0.5932], ["N", 0.9994, 0.3337, 0.592], ["Ga", 0.17, 0.6694, 0.5505], ["Ga", 0.3341, 0.0004, 0.5523], ["Ga", 0.1673, 0.1671, 0.5505], ["Ga", 0.334, 0.5016, 0.5512], ["Ga", 0.4994, 0.8348, 0.5515], ["Ga", 0.4985, 0.3329, 0.5508], ["Ga", 0.666, 0.6665, 0.5505], ["Ga", 0.8333, 1.0, 0.5502], ["Ga", 0.6654, 0.1652, 0.5513], ["Ga", 0.8318, 0.5005, 0.5495], ["Ga", 0.0013, 0.834, 0.5509], ["Ga", 0.0, 0.3315, 0.5497], ["N", 0.0, 0.5, 0.5368], ["N", 0.1667, 0.8333, 0.5368], ["N", 0.0, 0.0, 0.5368], ["N", 0.1667, 0.3333, 0.5368], ["N", 0.3333, 0.6667, 0.5368], ["N", 0.3333, 0.1667, 0.5368], ["N", 0.5, 0.5, 0.5368], ["N", 0.6667, 0.8333, 0.5368], ["N", 0.5, 0.0, 0.5368], ["N", 0.6667, 0.3333, 0.5368], ["N", 0.8333, 0.6667, 0.5368], ["N", 0.8333, 0.1667, 0.5368], ["Ga", 0.0, 0.5, 0.4944], ["Ga", 0.1667, 0.8333, 0.4944], ["Ga", 0.0, 0.0, 0.4944], ["Ga", 0.1667, 0.3333, 0.4944], ["Ga", 0.3333, 0.6667, 0.4944], ["Ga", 0.3333, 0.1667, 0.4944], ["Ga", 0.5, 0.5, 0.4944], ["Ga", 0.6667, 0.8333, 0.4944], ["Ga", 0.5, 0.0, 0.4944], ["Ga", 0.6667, 0.3333, 0.4944], ["Ga", 0.8333, 0.6667, 0.4944], ["Ga", 0.8333, 0.1667, 0.4944], ["N", 0.1667, 0.6667, 0.4806], ["N", 0.3333, 1.0, 0.4806], ["N", 0.1667, 0.1667, 0.4806], ["N", 0.3333, 0.5, 0.4806], ["N", 0.5, 0.8333, 0.4806], ["N", 0.5, 0.3333, 0.4806], ["N", 0.6667, 0.6667, 0.4806], ["N", 0.8333, 1.0, 0.4806], ["N", 0.6667, 0.1667, 0.4806], ["N", 0.8333, 0.5, 0.4806], ["N", 0.0, 0.8333, 0.4806], ["N", 1.0, 0.3333, 0.4806], ["Ga", 0.1667, 0.6667, 0.4383], ["Ga", 0.3333, 1.0, 0.4383], ["Ga", 0.1667, 0.1667, 0.4383], ["Ga", 0.3333, 0.5, 0.4383], ["Ga", 0.5, 0.8333, 0.4383], ["Ga", 0.5, 0.3333, 0.4383], ["Ga", 0.6667, 0.6667, 0.4383], ["Ga", 0.8333, 1.0, 0.4383], ["Ga", 0.6667, 0.1667, 0.4383], ["Ga", 0.8333, 0.5, 0.4383], ["Ga", 0.0, 0.8333, 0.4383], ["Ga", 1.0, 0.3333, 0.4383], ["N", 0.0, 0.5, 0.4244], ["N", 0.1667, 0.8333, 0.4244], ["N", 0.0, 0.0, 0.4244], ["N", 0.1667, 0.3333, 0.4244], ["N", 0.3333, 0.6667, 0.4244], ["N", 0.3333, 0.1667, 0.4244], ["N", 0.5, 0.5, 0.4244], ["N", 0.6667, 0.8333, 0.4244], ["N", 0.5, 0.0, 0.4244], ["N", 0.6667, 0.3333, 0.4244], ["N", 0.8333, 0.6667, 0.4244], ["N", 0.8333, 0.1667, 0.4244], ["Ga", 0.0, 0.5, 0.3821], ["Ga", 0.1667, 0.8333, 0.3821], ["Ga", 0.0, 0.0, 0.3821], ["Ga", 0.1667, 0.3333, 0.3821], ["Ga", 0.3333, 0.6667, 0.3821], ["Ga", 0.3333, 0.1667, 0.3821], ["Ga", 0.5, 0.5, 0.3821], ["Ga", 0.6667, 0.8333, 0.3821], ["Ga", 0.5, 0.0, 0.3821], ["Ga", 0.6667, 0.3333, 0.3821], ["Ga", 0.8333, 0.6667, 0.3821], ["Ga", 0.8333, 0.1667, 0.3821], ["N", 0.1667, 0.6667, 0.3683], ["N", 0.3333, 1.0, 0.3683], ["N", 0.1667, 0.1667, 0.3683], ["N", 0.3333, 0.5, 0.3683], ["N", 0.5, 0.8333, 0.3683], ["N", 0.5, 0.3333, 0.3683], ["N", 0.6667, 0.6667, 0.3683], ["N", 0.8333, 1.0, 0.3683], ["N", 0.6667, 0.1667, 0.3683], ["N", 0.8333, 0.5, 0.3683], ["N", 0.0, 0.8333, 0.3683], ["N", 1.0, 0.3333, 0.3683], ["H", 0.3333, 1.0, 0.3462], ["H", 0.1667, 0.1667, 0.3462], ["H", 0.3333, 0.5, 0.3462], ["H", 0.5, 0.8333, 0.3462], ["H", 0.6667, 0.6667, 0.3462], ["H", 0.6667, 0.1667, 0.3462], ["H", 0.8333, 0.5, 0.3462], ["H", 0.0, 0.8333, 0.3462], ["H", 1.0, 0.3333, 0.3462], ["Ga", 0.0022, 0.4943, 0.0041], ["Ga", 0.1611, 0.8237, 0.9998], ["Ga", 0.0013, 0.0049, 0.0143], ["Ga", 0.1686, 0.3331, 0.0003], ["Ga", 0.3339, 0.6725, 0.9956], ["Ga", 0.3239, 0.151, 0.9993], ["Ga", 0.493, 0.4898, 0.9975], ["Ga", 0.6658, 0.825, 0.9978], ["Ga", 0.5077, 0.0022, 0.9982], ["Ga", 0.6704, 0.3347, 0.9983], ["Ga", 0.8268, 0.6604, 0.9997], ["Ga", 0.8339, 0.1625, 0.9999], ["N", 0.1687, 0.6649, 0.0147], ["N", 0.3336, 0.9899, 0.0131], ["N", 0.1713, 0.1703, 0.0163], ["N", 0.3333, 0.5035, 0.0122], ["N", 0.5044, 0.8343, 0.0122], ["N", 0.4953, 0.3226, 0.0122], ["N", 0.66, 0.657, 0.0134], ["N", 0.8281, 0.9944, 0.0151], ["N", 0.6705, 0.1685, 0.0133], ["N", 0.8342, 0.4999, 0.0143], ["N", 0.9964, 0.832, 0.0145], ["N", 0.9999, 0.3241, 0.0157], ["Ga", 0.1688, 0.6669, 0.0561], ["Ga", 0.3343, 0.9986, 0.0554], ["Ga", 0.172, 0.1721, 0.0581], ["Ga", 0.3344, 0.5024, 0.0547], ["Ga", 0.4997, 0.8331, 0.0546], ["Ga", 0.5001, 0.3326, 0.0548], ["Ga", 0.6649, 0.6651, 0.0553], ["Ga", 0.8275, 0.9992, 0.0575], ["Ga", 0.6665, 0.1673, 0.0555], ["Ga", 0.8324, 0.4994, 0.0562], ["Ga", 0.9996, 0.8286, 0.0573], ["Ga", 0.0001, 0.3315, 0.0568], ["N", 0.0, 0.5, 0.07], ["N", 0.1667, 0.8333, 0.07], ["N", 0.0, 0.0, 0.07], ["N", 0.1667, 0.3333, 0.07], ["N", 0.3333, 0.6667, 0.07], ["N", 0.3333, 0.1667, 0.07], ["N", 0.5, 0.5, 0.07], ["N", 0.6667, 0.8333, 0.07], ["N", 0.5, 0.0, 0.07], ["N", 0.6667, 0.3333, 0.07], ["N", 0.8333, 0.6667, 0.07], ["N", 0.8333, 0.1667, 0.07], ["Ga", 0.0, 0.5, 0.1123], ["Ga", 0.1667, 0.8333, 0.1123], ["Ga", 0.0, 0.0, 0.1123], ["Ga", 0.1667, 0.3333, 0.1123], ["Ga", 0.3333, 0.6667, 0.1123], ["Ga", 0.3333, 0.1667, 0.1123], ["Ga", 0.5, 0.5, 0.1123], ["Ga", 0.6667, 0.8333, 0.1123], ["Ga", 0.5, 0.0, 0.1123], ["Ga", 0.6667, 0.3333, 0.1123], ["Ga", 0.8333, 0.6667, 0.1123], ["Ga", 0.8333, 0.1667, 0.1123], ["N", 0.1667, 0.6667, 0.1262], ["N", 0.3333, 1.0, 0.1262], ["N", 0.1667, 0.1667, 0.1262], ["N", 0.3333, 0.5, 0.1262], ["N", 0.5, 0.8333, 0.1262], ["N", 0.5, 0.3333, 0.1262], ["N", 0.6667, 0.6667, 0.1262], ["N", 0.8333, 1.0, 0.1262], ["N", 0.6667, 0.1667, 0.1262], ["N", 0.8333, 0.5, 0.1262], ["N", 0.0, 0.8333, 0.1262], ["N", 1.0, 0.3333, 0.1262], ["Ga", 0.1667, 0.6667, 0.1685], ["Ga", 0.3333, 1.0, 0.1685], ["Ga", 0.1667, 0.1667, 0.1685], ["Ga", 0.3333, 0.5, 0.1685], ["Ga", 0.5, 0.8333, 0.1685], ["Ga", 0.5, 0.3333, 0.1685], ["Ga", 0.6667, 0.6667, 0.1685], ["Ga", 0.8333, 1.0, 0.1685], ["Ga", 0.6667, 0.1667, 0.1685], ["Ga", 0.8333, 0.5, 0.1685], ["Ga", 0.0, 0.8333, 0.1685], ["Ga", 1.0, 0.3333, 0.1685], ["N", 0.0, 0.5, 0.1823], ["N", 0.1667, 0.8333, 0.1823], ["N", 0.0, 0.0, 0.1823], ["N", 0.1667, 0.3333, 0.1823], ["N", 0.3333, 0.6667, 0.1823], ["N", 0.3333, 0.1667, 0.1823], ["N", 0.5, 0.5, 0.1823], ["N", 0.6667, 0.8333, 0.1823], ["N", 0.5, 0.0, 0.1823], ["N", 0.6667, 0.3333, 0.1823], ["N", 0.8333, 0.6667, 0.1823], ["N", 0.8333, 0.1667, 0.1823], ["Ga", 0.0, 0.5, 0.2247], ["Ga", 0.1667, 0.8333, 0.2247], ["Ga", 0.0, 0.0, 0.2247], ["Ga", 0.1667, 0.3333, 0.2247], ["Ga", 0.3333, 0.6667, 0.2247], ["Ga", 0.3333, 0.1667, 0.2247], ["Ga", 0.5, 0.5, 0.2247], ["Ga", 0.6667, 0.8333, 0.2247], ["Ga", 0.5, 0.0, 0.2247], ["Ga", 0.6667, 0.3333, 0.2247], ["Ga", 0.8333, 0.6667, 0.2247], ["Ga", 0.8333, 0.1667, 0.2247], ["N", 0.1667, 0.6667, 0.2385], ["N", 0.3333, 1.0, 0.2385], ["N", 0.1667, 0.1667, 0.2385], ["N", 0.3333, 0.5, 0.2385], ["N", 0.5, 0.8333, 0.2385], ["N", 0.5, 0.3333, 0.2385], ["N", 0.6667, 0.6667, 0.2385], ["N", 0.8333, 1.0, 0.2385], ["N", 0.6667, 0.1667, 0.2385], ["N", 0.8333, 0.5, 0.2385], ["N", 0.0, 0.8333, 0.2385], ["N", 1.0, 0.3333, 0.2385], ["H", 0.3333, 1.0, 0.2606], ["H", 0.1667, 0.1667, 0.2606], ["H", 0.3333, 0.5, 0.2606], ["H", 0.5, 0.8333, 0.2606], ["H", 0.6667, 0.6667, 0.2606], ["H", 0.6667, 0.1667, 0.2606], ["H", 0.8333, 0.5, 0.2606], ["H", 0.0, 0.8333, 0.2606], ["H", 1.0, 0.3333, 0.2606], ["Pr", 0.3202, 0.3482, 0.6805], ["Pr", 0.7228, 0.5049, 0.8519], ["O", 0.7021, 0.3598, 0.9589], ["O", 0.5341, 0.0362, 0.9581], ["O", 0.9449, 0.4318, 0.6923], ["O", 0.6759, 0.8364, 0.6443], ["Pr", 0.8817, 0.6908, 0.7181], ["O", 0.7185, 0.1899, 0.9069], ["O", 0.882, 0.9496, 0.9123], ["O", 0.7015, 0.0355, 0.7038], ["Ga", 0.0309, 0.0209, 0.8873], ["O", 0.1538, 0.3346, 0.6455], ["O", 0.5052, 0.4968, 0.6466], ["Pr", 0.8983, 0.0288, 0.7322], ["O", 0.2832, 0.9201, 0.8364], ["Pr", 0.0774, 0.9567, 0.7951], ["O", 0.9723, 0.6391, 0.8264], ["O", 0.7834, 0.0261, 0.8651], ["O", 0.3462, 0.4492, 0.8025], ["Pr", 0.925, 0.2649, 0.875], ["Pr", 0.3065, 0.9978, 0.6758], ["O", 0.4974, 0.3218, 0.8464], ["Pr", 0.4664, 0.3044, 0.7934], ["Pr", 0.4841, 0.783, 0.853], ["Ga", 0.8647, 0.5407, 0.7933], ["O", 0.5092, 0.0234, 0.6511], ["O", 0.4134, 0.2173, 0.7022], ["Ga", 0.2225, 0.8009, 0.7381], ["O", 0.6724, 0.5007, 0.6983], ["O", 0.8059, 0.5968, 0.8971], ["O", 0.2313, 0.8833, 0.7727], ["O", 0.0872, 0.1283, 0.766], ["O", 0.8232, 0.6766, 0.6465], ["Pr", 0.7939, 0.1578, 0.8099], ["O", 0.363, 0.7447, 0.8019], ["O", 0.0163, 0.4692, 0.9662], ["O", 0.808, 0.141, 0.7607], ["O", 0.2454, 0.0832, 0.9637], ["Ga", 0.3859, 0.9278, 0.8037], ["O", 0.4931, 0.4293, 0.7496], ["O", 0.6618, 0.7212, 0.8405], ["O", 0.3062, 0.1697, 0.6465], ["O", 0.7031, 0.8299, 0.9594], ["Pr", 0.2927, 0.5936, 0.9129], ["Ga", 0.0038, 0.1748, 0.6612], ["O", 0.6934, 0.5237, 0.8008], ["Pr", 0.3011, 0.363, 0.8525], ["O", 0.91, 0.579, 0.7558], ["Ga", 0.5599, 0.3506, 0.7234], ["Pr", 0.1648, 0.6192, 0.6826], ["O", 0.2619, 0.5691, 0.8588], ["O", 0.7615, 0.3069, 0.8507], ["O", 0.2339, 0.1782, 0.8141], ["Pr", 0.3112, 0.266, 0.9283], ["Pr", 0.6732, 0.9605, 0.9215], ["O", 0.8323, 0.6749, 0.9599], ["Pr", 0.573, 0.028, 0.7451], ["Ga", 0.6668, 0.5075, 0.6594], ["O", 0.8862, 0.8273, 0.7582], ["Pr", 0.634, 0.6197, 0.9253], ["O", 0.3588, 0.5643, 0.7012], ["Ga", 0.8328, 0.8447, 0.6592], ["Ga", 0.6142, 0.2078, 0.9359], ["O", 0.1327, 0.4051, 0.7705], ["Pr", 0.3105, 0.9185, 0.9319], ["Pr", 0.1054, 0.7898, 0.8651], ["O", 0.1576, 0.7996, 0.6478], ["O", 0.8534, 0.1499, 0.9603], ["Pr", 0.6846, 0.7349, 0.7856], ["O", 0.3498, 0.6869, 0.6489], ["O", 0.177, 0.6167, 0.7358], ["O", 0.9859, 0.9169, 0.8533], ["O", 0.3857, 0.8794, 0.7126], ["O", 0.4734, 0.463, 0.9585], ["O", 0.4487, 0.9159, 0.8919], ["Pr", 0.5311, 0.13, 0.8657], ["O", 0.0388, 0.4036, 0.9134], ["O", 0.1526, 0.7007, 0.9056], ["Pr", 0.7236, 0.2312, 0.679], ["O", 0.4106, 0.4561, 0.8983], ["O", 0.8409, 0.9543, 0.8065], ["O", 0.1582, 0.3071, 0.9604], ["O", 0.8958, 0.3938, 0.795], ["Pr", 0.3602, 0.5709, 0.7511], ["Pr", 0.1467, 0.5397, 0.8127], ["O", 0.5423, 0.7389, 0.902], ["O", 0.1088, 0.7896, 0.9615], ["O", 0.987, 0.0049, 0.6456], ["O", 0.5726, 0.7946, 0.7507], ["O", 0.116, 0.8059, 0.7071], ["O", 0.1311, 0.2102, 0.8879], ["O", 0.0624, 0.1882, 0.698], ["O", 0.4575, 0.1757, 0.9149], ["O", 0.671, 0.2708, 0.7292], ["O", 0.3413, 0.7157, 0.9572], ["Ga", 0.8125, 0.8999, 0.8448], ["O", 0.4961, 0.1075, 0.786], ["Pr", 0.9489, 0.5767, 0.933], ["Pr", 0.9418, 0.3899, 0.7434], ["Pr", 0.5372, 0.8049, 0.6851], ["O", 0.1336, 0.9552, 0.9074], ["O", 0.8011, 0.8344, 0.6975], ["O", 0.5637, 0.9944, 0.8284], ["Pr", 0.9852, 0.916, 0.951], ["Ga", 0.156, 0.2755, 0.7927], ["Ga", 0.0024, 0.3142, 0.9482], ["O", 0.6852, 0.3652, 0.6442], ["O", 0.8524, 0.1772, 0.6458], ["O", 0.0523, 0.2917, 0.828]]}, "definitions": "The barrier for holes is the channel's valence edge less the insulator's, and that for electrons is the insulator's conduction edge less the channel's. By our own rule, the glass's valence edge passes over one filled level for every 20 anions, which in oxides usually puts it 0.2 to 0.7 eV under the highest, and with nitrogen can put it further. Its conduction edge passes over up to as many empty levels that are spread over fewer than ten atoms.", "run_times": ["r²SCAN and HSE06 on the channel's crystal in our DFT code (4 atoms): 11 s on 16 vCPUs (Intel Xeon).", "melt, quench and vibrations of the glass with PET-MAD, 6 runs (100 atoms): 1,234 to 2,004 s each on 4 vCPUs (AMD EPYC, Intel Xeon).", "r²SCAN relaxation of the glass in our DFT code, 6 runs (100 atoms): 270 to 1,003 s each on 16 vCPUs (AMD EPYC, Intel Xeon).", "levels of the glass in our DFT code, once with HSE06 and twice with dielectric-dependent PBE0, 6 runs (100 atoms): 258 to 734 s each on 16 vCPUs (AMD EPYC, Intel Xeon).", "melt and quench of the insulator on the channel with PET-MAD, 10 runs (277 atoms): 893 to 1,693 s each on 16 vCPUs (AMD EPYC, Intel Xeon).", "r²SCAN relaxation of the stack in our DFT code, 10 runs (367 atoms): 499 to 2,370 s each on 16 vCPUs (AMD EPYC, Intel Xeon)."]}